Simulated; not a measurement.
{"formula": "CeTe3", "space_group": "Cmcm", "property": "relaxed structure and ground state", "method": {"name": "rVV10", "program": "VASP 6.6.1", "in_general": "The crystal is relaxed with density functional theory in VASP, a plane-wave PAW code, using rVV10, a nonlocal van der Waals functional, with spin. DFT starts from a learned potential's guess (PET-MAD or PET-OMat) where that lies near the starting structure, and from the starting structure too where the guess goes far. A few collinear magnetic orders are tried wherever a moment survives, and the relaxation keeps the starting symmetry unless such an order lowers it. All this is at 0 K, for perfectly ordered crystals, without zero-point energy, spin–orbit coupling or a Hubbard U. VASP gives the energies, forces and stresses, and our own optimiser moves the atoms and the cell, with the stress corrected for the finite cutoff.", "caveats": ["A partly filled f shell can have several states, which VASP didn't search, so this one may not be the lowest. We haven't tested this functional against measurements on such crystals.", "The ground state's runs didn't search the filling of the open d or f shell, so a state of lower energy, perhaps with a gap, may have been missed."]}, "notes": ["Ce's 4f electrons are in the valence. Functionals often place such levels poorly, and we haven't tested rVV10 on them.", "A partly filled f shell can have several states, which VASP didn't search, so this one may not be the lowest. We haven't tested this functional against measurements on such crystals."], "caution": "Some of these results are doubtful; see the notes after them.", "values": {"volume_Å3_per_atom": 32.77, "density_g_per_cm3": 6.62, "formation_energy_eV_per_atom": -0.966, "band_gap_eV": 0.0, "magnetic_order": "antiferromagnetic", "net_spin_moment_μB_per_formula_unit": 0.0, "largest_atomic_spin_moment_μB": 0.81}, "structure": {"cell": {"a": 4.476, "b": 26.145, "c": 4.481}, "sites": [["Ce", "4c", 0, 0.1685, 0.25], ["Te", "4c", 0, 0.2959, 0.25], ["Te", "4c", 0, 0.5719, 0.25], ["Te", "4c", 0, 0.9283, 0.25]], "relaxed_in": "rVV10", "starting_structure": "a calculated one from the Materials Project", "before_relaxation": {"space_group": "Cmcm", "cell": {"a": 4.391, "b": 26.255, "c": 4.393}, "sites": [["Ce", "4c", 0, 0.1689, 0.25], ["Te", "4c", 0, 0.2951, 0.25], ["Te", "4c", 0, 0.5741, 0.25], ["Te", "4c", 0, 0.9261, 0.25]]}}, "notes_on_the_results": {"notes": ["Relaxed CeTe₃: space group Cmcm, 8 atoms in the primitive cell, 32.77 Å³ per atom, 6.62 g/cm³", "Neighbours: Ce has 9 Te at 3.30 to 3.38 Å. Te1 has 5 Ce (4 at 3.30 and 1 at 3.33 Å). Te2 has 4 Te at 3.17 Å and 2 Ce at 3.37 Å. Te3 has 4 Te at 3.17 Å and 2 Ce at 3.38 Å.", "The strongest bonds, judged by their lengths, form layers, and the shortest contact between those is Te–Te at 4.37 Å.", "Formation energy: −0.966 eV per atom, from fcc Ce (space group Fm-3m) and trigonal Te (space group P3_121).", "Magnetism: undecided, since the states that were compared may fill their orbitals differently. The results here are for the one that ends lowest, which is antiferromagnetic, with no net moment. Spins are parallel out to 4.48 Å, and opposed in all of the Ce–Ce pairs at 5.31 Å and in none at 6.33 Å. The spins form alternating (010) layers, 4.3 to 8.8 Å apart. The pairs that Te bridges at over 140° are Ce–Te–Ce at 6.33 Å (147°), all parallel. The moments within atomic spheres, whose radii are about 0.4 of each atom's shortest bond and so grow with it, are Ce ±0.81 μB.", "This is the lowest state found from nine collinear starts. On the structure relaxed from parallel spins, rougher runs with fewer k-points give the states these energies in meV per Ce, by the share of Ce–Ce pairs that are opposed: none at 4.41 Å, none at 4.54 Å, all at 5.31 Å, none at 6.33 Å and none at 9.16 Å, −68; this order (none at 4.41 Å, none at 4.54 Å, all at 5.31 Å, none at 6.33 Å and all at 9.16 Å), −68; all at 4.41 Å, all at 4.54 Å, half at 5.31 Å, none at 6.33 Å and half at 9.16 Å, −63; none at 4.41 Å, all at 4.54 Å, half at 5.31 Å, all at 6.33 Å and all at 9.16 Å, −27; parallel, 0. With each relaxed and with the full k-points, this state lies 46 meV per Ce below parallel spins. The order that is lowest in the list has no final run to set against this one, so the pattern of the opposed spins is in doubt. The list leaves out further states, from −27 up.", "In our runs on such 4f spins, the parallel order and the best opposed one mostly lie within a few meV, so a difference this large probably comes from another filling of the 4f orbitals. It isn't counted as a coupling of the spins, and the order is in doubt.", "Band gap (rVV10): none, so it is a metal. The density of states at the Fermi level, averaged over about 0.1 eV, is 0.99 per eV per atom."], "on_the_method": {"caveats": ["The order that is lowest in the list has no final run to set against this one, so the pattern of the opposed spins is in doubt.", "In our runs on such 4f spins, the parallel order and the best opposed one mostly lie within a few meV, so a difference this large probably comes from another filling of the 4f orbitals. It isn't counted as a coupling of the spins, and the order is in doubt."]}}, "run_times": {"this_calculation": ["VASP, rVV10 single point, 8 runs (8 atoms): from 63 s (96 k-points, light settings) to 9.2 min (243 k-points, spin-polarised) on 16 vCPUs, summing to 25 min.", "VASP, rVV10 single point, 6 runs (16 atoms, spin-polarised, light settings): from 2.9 min (50 k-points) to 5.5 min (70 k-points) on 32 vCPUs, summing to 25 min.", "The learned potential PET-OMat, finite-difference Hessian to precondition DFT's relaxation, 5 runs (8 atoms): 7 to 10 s each on 4 vCPUs (Intel Xeon), summing to 42 s.", "VASP, rVV10 relaxation, 6 runs (8 atoms, spin-polarised): from 8.0 min (96 k-points, 3 steps) to 43 min (243 k-points, 5 steps) on 16 vCPUs, summing to 2.1 h.", "VASP, rVV10 single point with band energies (8 atoms, 243 k-points, bands at 96 k-points, spin-polarised): 4.9 min on 16 vCPUs (AMD EPYC).", "Together these used 56 vCPU-hours."]}}